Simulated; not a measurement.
{"formula": "BiMnSe2I", "space_group": "C2/m", "property": "a calculation that gave no result", "of": {"calculation": "magnetocrystalline anisotropy", "settings": {"functional": "r2SCAN", "self-consistent": false}}, "method": {"name": "magnetocrystalline anisotropy, for the crystal as relaxed in r²SCAN+rVV10", "program": "dft"}, "notes": ["The remaining notes are on the crystal's structure and ground state.", "Without spin–orbit coupling, the gap in r²SCAN+rVV10 of a compound of Pb, Bi or Po can be far wider than the real one, as it is in PbTe and Bi₂Te₃.", "With spin–orbit coupling a gap in r²SCAN+rVV10 is usually too narrow, so it needn't be nearer the real one than the gap without.", "r²SCAN+rVV10 can choose the wrong magnetic order, or give one to a crystal that really has none."], "caution": "The crystal's structure or ground state is in some doubt; see the notes after the results.", "structure": {"cell": {"a": 13.342, "b": 4.101, "c": 10.008, "beta": 91.6}, "sites": [["Bi", "4i", 0.2887, 0, 0.1916], ["Mn", "2a", 0, 0, 0], ["Mn", "2c", 0, 0, 0.5], ["Se", "4i", 0.0702, 0, 0.756], ["Se", "4i", 0.3642, 0, 0.9423], ["I", "4i", 0.363, 0, 0.5702]], "relaxed_in": "r²SCAN+rVV10", "starting_structure": "a calculated one from the Materials Project"}, "ground_state": {"method": "r²SCAN+rVV10", "program": "dft", "energy_above_hull_meV_per_atom": 4, "magnetic_order": "antiferromagnetic"}, "notes_on_the_results": {"notes": ["The anisotropy is not settled, since spin–orbit coupling cants the spins or mixes the levels too strongly for second variation to hold. Second variation gives K = 0.314 MJ/m³, which isn't given as a value. Spin–orbit coupling is added to the collinear state by second variation. In r²SCAN the spin moments within atomic spheres are Mn1 ±4.38, Mn2 ±4.41 μB. Without spin–orbit coupling, and on a rough k-mesh, the gap is about 1.6 eV. The finest k-mesh has 192 points, with 290 empty bands and a smearing of 0.05 eV.", "The remaining notes are on the crystal's structure and ground state.", "The ground state's band edges weren't searched for again with spin–orbit coupling, so its gap with that may be too wide."]}, "run_times": {"this_calculation": ["r²SCAN single point with force-theorem magnetic anisotropy, 2 runs (20 atoms, 24 k-points, spin-polarised): 2.1 min and 9.3 min (192-point k-mesh for the non-self-consistent bands) on 16 vCPUs (AMD EPYC).", "pymatgen, Ewald sums of magnetic dipoles: 1 s on 4 vCPUs (Intel Xeon).", "Together these used 3.0 vCPU-hours."]}}